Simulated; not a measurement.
{"formula": "VAlB", "space_group": "Cmcm", "property": "magnetocrystalline anisotropy and orbital moments", "method": {"name": "r²SCAN with spin–orbit coupling, in the projected form, by second variation, summed by tetrahedra", "program": "dft", "known_error": "On 20 ferromagnetic metals in our tests, given their measured structures and orders, it had the measured easy direction for 16 and the anisotropy constant within a factor of two for 10, but another order can reverse its sign. r²SCAN has no unique form for spins that can tilt. On 60 random magnets with small cells, in the DFT code but with smearing, older PAW data and coarser k-meshes, the spin–orbit part in its multicollinear form, which we trust less, differed from the projected form's by a median of 21%, and had the other sign for 6. In the projected form, second variation came within 10% of self-consistent runs for 56 of the 58 of those that had both."}, "notes": ["The anisotropy is for 0 K, and includes the dipolar energy. We haven't tested the orbital moments against measurements."], "caution": "Some of these results are doubtful; see the notes after them.", "values": {"anisotropy_constant_MJ_per_m3": 0.056, "anisotropy_energy_meV_per_magnetic_atom": 0.011, "easy_axis": "b", "hard_axis": "a", "direction_is_clear_of_the_k_point_error": false, "spin_magnetisation_T": 0.08, "orbital_moments_μB": {"spins along b": {"V": 0.002}, "spins along c": {"V": 0.001}}}, "structure": {"cell": {"a": 3.075, "b": 14.08, "c": 3.002}, "sites": [["V", "4c", 0, 0.0834, 0.25], ["Al", "4c", 0, 0.3063, 0.25], ["B", "4c", 0, 0.4677, 0.25]], "relaxed_in": "r²SCAN", "starting_structure": "a calculated one from the Alexandria database"}, "ground_state": {"method": "r²SCAN", "program": "dft", "energy_above_hull_meV_per_atom": 45, "magnetic_order": "ferromagnetic", "kind_of_order_is_decided_in_this_method": false}, "notes_on_the_results": {"notes": ["Spin–orbit coupling is added to the collinear state by second variation. In r²SCAN the spin moments within atomic spheres are V 0.20 μB.", "The easiest direction comes out as b. Spins along c cost 0.0113 meV per magnetic atom more, and along a, the hardest, 0.0341. The barrier between the first two is K = 0.056 MJ/m³, to within about 0.030 from the k-points and how they are summed. K is too near its error, so which direction is easier isn't settled.", "In meV per magnetic atom, the energy along c less that along b is made of +0.0099 from spin–orbit coupling in second variation with smearing, +0.0016 from removing the smearing and −0.0002 from the dipolar fields between the atoms (without a sample's shape). Half the change in each element's spin–orbit energy is V +0.0094, Al −0.0001, B +0.0000. That splits what two elements cause together equally between them, and would add up to the first part if second order were exact.", "Orbital moments are means over a site's atoms, projected on orthogonalised (Löwdin) atomic orbitals, in second variation, and positive where parallel to the atom's spin.", "The anisotropy field 2|K|/M would be 1.69 T and the hardness 3.18, but no field, magnetic hardness or energy product is given as a value, since K's sign isn't settled.", "The dipolar part is summed over the spin density of the run without spin–orbit coupling. It leaves out each atom's field on itself, taking an atom to be all the points that lie nearest to it. With touching spheres as the atoms, it would be −0.0001 meV per magnetic atom, in place of −0.0002.", "In its projected form, r²SCAN sees the spin density only along the direction that is being tested, so a tilt of the spins away from that direction has no exchange field.", "The finest k-mesh has 4,320 points. The directions' energies are summed on it by tetrahedra, which have no smearing but converge more slowly with the k-mesh. The density, the spin and orbital moments and the elements' shares have a Gaussian smearing of 0.1 eV. The PAW data and the cutoff, of 429 eV, are the defaults of the DFT code.", "The remaining notes are on the crystal's structure and ground state.", "The magnetic order is undecided, since the lowest states are too close to rank with confidence. DFT often gives a metal weak moments that the real one lacks, so this one's may not be real."]}, "run_times": {"this_property": ["r²SCAN single point (6 atoms, 540 k-points, spin-polarised): 10 s on 4 vCPUs (Intel Xeon).", "NumPy and SciPy, dipolar sum over the spin density: 2 s on 4 vCPUs (Intel Xeon).", "r²SCAN single point with force-theorem magnetic anisotropy, continued from the converged state (6 atoms, 540 k-points, 4,320-point k-mesh for the non-self-consistent bands, spin-polarised): 58 s on 4 vCPUs (Intel Xeon).", "Together these used 4.7 vCPU-minutes."]}}